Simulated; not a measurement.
{"formula": "Cu3SbS4", "space_group": "Pmn2_1", "property": "core-level shift in X-ray photoemission", "of": {"line": "S 2p", "reference": "2H-TaS₂, in space group 194"}, "method": {"name": "r²SCAN without spin–orbit coupling, with a core electron lifted to the Fermi level on one atom in a supercell of 32 atoms, and the valence electrons relaxed (ΔSCF). Our own script subtracts the reference crystal's result", "program": "VASP 6.6.1", "known_error": "In our tests on 43 lines of metals it missed the measured shifts by 0.3 eV on average, and Pd's and Pt's in intermetallics were about 0.6 too high."}, "notes": ["The sites of S are numbered as the structure lists them, and a value without a site is the mean over its atoms.", "A positive shift is a higher binding energy than the reference's. The initial-state part is from the level's depth in the ground state, and the screening part is positive where the hole is screened less well than in the reference. Satellites, vibrations and surfaces are left out.", "The level's depth is from the crystal's own cell, and the screening part from two runs of the supercell with the same settings, with the hole and without. There the hole's atom is a species of its own, and the others may have softer PAW files.", "The reference was calculated at its measured structure.", "The remaining notes are on the crystal's structure and ground state.", "A real form can lie above another if it is made at high pressure or temperature. DFT can also misrank two forms, as r²SCAN puts rutile above anatase, and hcp Co above bcc.", "r²SCAN puts Cu's and Ag's filled d levels too high, so such a compound's gap is typically 0.6 to 1.1 eV too narrow, and can close."], "caution": "The crystal's structure or ground state is in some doubt; see the notes after the results.", "values": {"binding_energy_from_the_fermi_level_eV": 162.06, "binding_energy_shift_eV": 1.25, "initial_state_part_eV": 1.38, "screening_part_eV": -0.13, "binding_energy_from_the_fermi_level_by_site_eV": {"S1": 162.04, "S2": 162.08, "S3": 162.05}, "binding_energy_shift_by_site_eV": {"S1": 1.23, "S2": 1.27, "S3": 1.24}, "initial_state_part_by_site_eV": {"S1": 1.34, "S2": 1.39, "S3": 1.39}, "screening_part_by_site_eV": {"S1": -0.11, "S2": -0.12, "S3": -0.15}, "counted_from": "the Fermi level", "reference_counted_from": "the Fermi level"}, "structure": {"cell": {"a": 7.551, "b": 6.544, "c": 6.266}, "sites": [["Cu", "2a", 0, 0.1664, 0], ["Cu", "4b", 0.2514, 0.3316, 0.499], ["Sb", "2a", 0, 0.8333, 0.5026], ["S", "2a", 0, 0.1802, 0.6356], ["S", "2a", 0, 0.8324, 0.1145], ["S", "4b", 0.2388, 0.3428, 0.1352]], "relaxed_in": "r²SCAN", "starting_structure": "a calculated one from the Materials Project"}, "ground_state": {"method": "r²SCAN", "program": "our DFT code", "energy_above_hull_meV_per_atom": 21, "magnetic_order": "none"}, "notes_on_the_results": {"notes": ["The remaining notes are on the crystal's structure and ground state.", "Another structure of this formula, a measured one (COD 9011133) in space group I-42m, lies 7 meV per atom below the crystal."]}, "run_times": {"this_property": ["VASP, r²SCAN ground state with its core levels, 2 runs: 26 s (6 atoms, 900 k-points) and 3.2 min (16 atoms, 300 k-points) on 16 vCPUs (Intel Xeon).", "VASP, r²SCAN ΔSCF core-level binding energy from a ground state and a core-hole run, 4 runs: from 3.5 min (32 atoms, 36 k-points) to 13 min (54 atoms, 48 k-points) on 16 vCPUs, summing to 28 min.", "Together these used 8.5 vCPU-hours.", "Its runs, timed or not, include those on its reference."]}}